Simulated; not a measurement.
{"material": "amorphous SiO₂/largely crystalline HfO₂ with an oxide layer of 50% Sm and 50% Sr", "family": "dipole layers between amorphous silica and largely crystalline hafnia", "design": {"dopant": "Sm", "codopant": "Sr", "share": 50}, "added_cations_1e14_per_cm2": {"Sm": 3.63, "Sr": 3.63}, "method": "Learned potentials made this structure. NEP89 quenched the two films, and PET-MAD relaxed them, and then, with every mass set to 25 u, melted the middle of the stack at 5000 K, held it at 3200 K for 4.5 ps, cooled it to 1400 K in 9 ps and then to 100 K, and relaxed it. r²SCAN in our DFT code at 500 eV (PAW, Γ point, dipole correction) then relaxed it for up to 12 steps, towards 0.12 eV/Å. Atoms tagged 0 stayed where the potentials put them, and those tagged 2 moved as one body. The undoped stacks' and crystalline oxides' values were calculated beforehand in our DFT code, with the same PAW files. A threshold shift is the vacuum step of a blank, which is the same stack with a layer of HfO₂, less this stack's. The learned potential is poor for open 4f shells, so it melted Y in place of Sm, and only the DFT relaxation tells the two apart. There Sm is trivalent, with its 4f electrons held in the core, so their levels are left out of the gap.", "check_against_measurements": "This method missed its check: for six elements, differences between mean shifts were 0.32 V off, where 0.25 was allowed and predicting no change gives 0.44. That supports a large change's direction, and not its size. The other quantities are unchecked. No measured shift was compared for Sm. Measured with Sr alone, in other stacks: the most negative of five caps of unknown dose (Kirsch et al., Applied Physics Letters, 2008), whose shifts were 0.25 to 0.6 V in size (Sivasubramani et al., VLSI Symposium 2007).", "limits": "There is no silicon channel, gate metal or fixed charge, and the layer was put at the interface by hand. The potentials have no explicit long-range electrostatics. PET-MAD's energies favour large dipoles more than r²SCAN's do, so it probably exaggerates differences between layers. The slab's free faces can set its gap. The melt's height is fixed by an assumed volume for each oxide, which the added thickness mostly repeats.", "note": "This is one small glass. Its step scatters from glass to glass by 0.6 to 1.2 V, depending on the layer, so only the mean of many is a prediction. A state's shares are as our DFT code divides it among the atoms, and another division would give other shares.", "caution": "Some of these results are doubtful; see the notes after them.", "zero_of_the_shifts": "The blank only adds HfO₂ to HfO₂, which should shift nothing, yet its vacuum step lies 0.26 ± 0.05 V from that of the stack with no layer, for an unknown cause. So the zero of these shifts is unsure by about that much, and those from the blank were mostly more negative than the measured ones.", "threshold_shift_of_all_cells_V": {"mean": -0.923, "standard_error": 0.067, "cells": 128, "mean_from_the_stack_with_no_layer": -0.659}, "r2SCAN": {"vacuum_step_hafnia_less_silica_eV": -0.426, "slab_gap_eV": 4.413, "highest_filled_state_shares": {"O": 0.96, "Si": 0.0, "Hf": 0.04, "Sr": 0.0, "Sm": 0.0}, "lowest_empty_state_shares": {"O": 0.62, "Si": 0.1, "Hf": 0.19, "Sr": 0.05, "Sm": 0.05}, "threshold_shift_V": -1.182, "largest_force_left_eV_per_angstrom": 0.069, "dopants": {"Sm": {"effective_coordination_number": 5.68, "oxygen_bond_angstrom": 2.333, "share_of_its_oxygens_on_Si": 0.38, "share_of_its_oxygens_on_Hf": 0.62}, "Sr": {"effective_coordination_number": 5.54, "oxygen_bond_angstrom": 2.54, "share_of_its_oxygens_on_Si": 0.45, "share_of_its_oxygens_on_Hf": 0.68}}, "Si_O_Si_bridges": 44, "oxygens_on_one_Si": 9, "O_O_bonds": 0}, "structure_from_the_learned_potentials": {"cell_angstrom": [10.5, 10.5, 29.0], "elements": "O O O Si O Si O Si O O O Si Si O Si O Si O O Si O O O Si Si O O O Si Si O Si O Si O Si O Si O Si O O Si O Si O O O O Si O O O O O O O O O O Si O Si O Si O O O O O Si O Hf Hf O Hf O O O O O O Hf O Hf Hf O Hf O Hf O O O O O Hf Hf Hf O O Hf O Hf O O O O Hf Hf O O O Hf O O O Hf O O Hf O O O Hf O O O O O O Hf O Hf O O O Hf O O Hf O O Hf O O Sr O O Sr Sm Sr O Sm O O O Sm Sr O O Sm O", "tags": "111010011010001111101001000000111001010101100100101101010011110010001110222112122122121111221112111212121121212122121122212221212111212212121221111111111111111111", "positions_angstrom": [[2.633, 5.782, 9.951], [5.964, 1.588, 14.071], [4.676, 0.238, 9.82], [3.048, 6.274, 8.446], [5.771, 6.105, 9.984], [3.704, 4.766, 5.981], [3.866, 1.414, 7.491], [7.11, 9.325, 15.713], [8.057, 0.186, 15.607], [5.513, 8.206, 5.366], [6.673, 4.736, 12.188], [8.765, 9.824, 6.299], [5.03, 0.634, 8.308], [2.208, 0.648, 5.542], [3.694, 10.111, 10.967], [7.566, 7.915, 15.088], [5.677, 7.377, 8.996], [0.573, 8.532, 12.174], [8.573, 1.48, 9.794], [8.962, 6.721, 6.49], [4.572, 4.252, 11.036], [8.94, 5.704, 7.77], [10.147, 10.12, 5.454], [3.024, 4.356, 10.685], [7.987, 1.631, 8.285], [7.657, 6.452, 5.519], [0.04, 3.918, 8.927], [5.44, 9.821, 7.416], [5.764, 9.775, 5.809], [8.961, 4.293, 8.566], [4.198, 0.394, 12.422], [6.948, 8.57, 11.4], [0.702, 1.419, 8.819], [3.611, 1.467, 5.891], [2.461, 5.691, 5.378], [5.526, 5.748, 11.551], [8.666, 0.412, 7.488], [9.212, 1.67, 11.256], [1.766, 6.825, 7.624], [1.058, 10.363, 9.086], [6.324, 6.992, 7.563], [8.189, 4.378, 9.999], [5.585, 0.182, 13.326], [6.371, 1.542, 8.358], [6.106, 6.777, 5.958], [8.57, 8.461, 11.425], [8.414, 3.063, 7.636], [5.112, 5.533, 5.555], [2.242, 10.412, 10.217], [1.471, 6.856, 6.016], [6.431, 8.561, 9.84], [10.358, 9.528, 9.779], [4.819, 0.511, 5.214], [2.211, 4.416, 12.081], [8.879, 8.308, 6.895], [6.58, 9.942, 12.237], [3.632, 4.993, 7.601], [3.628, 3.132, 5.568], [3.721, 8.577, 11.354], [0.128, 2.551, 11.141], [9.961, 9.297, 11.327], [6.364, 7.272, 12.182], [1.202, 9.896, 5.961], [1.726, 8.403, 5.481], [8.09, 4.214, 11.628], [1.096, 9.805, 7.565], [4.09, 7.516, 8.644], [7.354, 10.024, 5.482], [8.2, 2.627, 12.068], [2.414, 3.127, 9.832], [0.854, 2.76, 9.664], [10.402, 6.494, 5.748], [4.022, 9.316, 23.352], [9.279, 9.311, 23.364], [5.169, 0.563, 23.786], [2.752, 9.077, 19.616], [1.535, 3.982, 20.112], [0.242, 2.311, 21.967], [6.637, 1.037, 20.09], [5.494, 5.815, 21.967], [5.165, 4.066, 23.781], [2.122, 5.74, 17.913], [4.018, 5.812, 23.351], [8.025, 2.311, 21.781], [3.197, 2.133, 16.687], [1.36, 0.563, 22.249], [6.693, 3.921, 20.122], [0.575, 7.022, 18.071], [0.767, 9.882, 15.353], [7.84, 5.921, 19.57], [0.245, 9.313, 21.969], [8.02, 5.814, 21.78], [9.919, 1.441, 19.31], [0.928, 6.063, 13.791], [9.041, 4.366, 19.022], [1.355, 7.562, 22.245], [5.429, 2.496, 19.101], [1.381, 2.104, 19.318], [5.23, 2.636, 16.977], [2.729, 0.568, 23.725], [2.532, 9.207, 15.884], [10.422, 7.557, 23.779], [2.938, 5.542, 19.71], [5.164, 7.563, 23.782], [4.0, 7.273, 19.55], [4.365, 9.65, 18.678], [7.983, 0.563, 23.742], [5.492, 8.006, 18.366], [4.019, 2.312, 23.354], [1.681, 0.303, 20.111], [2.768, 5.809, 21.762], [3.09, 8.093, 14.343], [1.356, 4.061, 22.247], [2.774, 9.324, 21.764], [4.371, 4.371, 19.006], [5.5, 9.316, 21.972], [8.382, 2.607, 19.658], [6.594, 6.07, 17.974], [2.725, 4.064, 23.72], [9.277, 2.308, 23.364], [0.24, 5.81, 21.964], [6.754, 7.68, 20.067], [7.979, 7.564, 23.737], [6.61, 4.064, 22.263], [10.422, 4.06, 23.782], [1.223, 2.03, 17.28], [2.772, 2.311, 21.763], [8.46, 2.983, 15.607], [2.726, 7.565, 23.714], [0.57, 2.756, 14.285], [6.959, 1.92, 15.985], [4.529, 7.482, 16.616], [9.274, 5.809, 23.363], [7.33, 2.161, 18.002], [7.979, 4.062, 23.737], [8.029, 9.321, 21.781], [0.524, 4.312, 13.129], [10.426, 0.56, 23.784], [1.501, 7.435, 20.102], [6.614, 0.564, 22.266], [3.434, 1.946, 18.737], [5.499, 2.313, 21.973], [6.609, 7.564, 22.264], [9.311, 7.203, 19.091], [3.418, 0.436, 15.763], [8.445, 9.577, 19.431], [6.836, 9.233, 17.306], [1.748, 8.698, 17.774], [4.565, 3.661, 13.567], [4.454, 5.22, 16.867], [8.114, 5.463, 16.129], [5.765, 5.298, 15.149], [10.295, 1.422, 15.641], [9.586, 0.28, 11.978], [5.757, 9.641, 14.68], [10.151, 6.804, 16.414], [5.3, 7.282, 14.37], [9.981, 7.961, 14.338], [9.29, 4.96, 12.38], [4.356, 6.066, 12.689], [2.382, 7.218, 12.455], [3.266, 3.778, 15.646]]}, "structure_after_r2SCAN": {"cell_angstrom": [10.5, 10.5, 29.0], "elements": "O O O Si O Si O Si O O O Si Si O Si O Si O O Si O O O Si Si O O O Si Si O Si O Si O Si O Si O Si O O Si O Si O O O O Si O O O O O O O O O O Si O Si O Si O O O O O Si O Hf Hf O Hf O O O O O O Hf O Hf Hf O Hf O Hf O O O O O Hf Hf Hf O O Hf O Hf O O O O Hf Hf O O O Hf O O O Hf O O Hf O O O Hf O O O O O O Hf O Hf O O O Hf O O Hf O O Hf O O Sr O O Sr Sm Sr O Sm O O O Sm Sr O O Sm O", "tags": "111010011010001111101001000000111001010101100100101101010011110010001110222112122122121111221112111212121121212122121122212221212111212212121221111111111111111111", "positions_angstrom": [[2.608, 5.702, 9.912], [5.643, 1.434, 13.938], [4.582, 0.223, 9.786], [3.048, 6.274, 8.446], [5.754, 6.004, 9.88], [3.704, 4.766, 5.981], [3.866, 1.414, 7.491], [6.701, 9.085, 15.614], [7.632, -0.067, 15.572], [5.513, 8.206, 5.366], [6.612, 4.663, 12.13], [8.765, 9.824, 6.299], [5.03, 0.634, 8.308], [2.208, 0.648, 5.542], [3.566, 10.028, 10.868], [7.196, 7.719, 14.94], [5.662, 7.332, 8.981], [0.38, 8.421, 12.056], [8.533, 1.468, 9.798], [8.962, 6.721, 6.49], [4.564, 4.097, 10.857], [8.94, 5.704, 7.77], [10.147, 10.12, 5.454], [3.005, 4.226, 10.576], [7.987, 1.631, 8.285], [7.657, 6.452, 5.519], [0.04, 3.918, 8.927], [5.44, 9.821, 7.416], [5.764, 9.775, 5.809], [8.961, 4.293, 8.566], [3.922, 0.281, 12.338], [6.785, 8.497, 11.388], [0.572, 1.39, 8.778], [3.611, 1.467, 5.891], [2.461, 5.691, 5.378], [5.46, 5.614, 11.428], [8.666, 0.412, 7.488], [9.175, 1.655, 11.253], [1.766, 6.825, 7.624], [0.927, 10.342, 9.066], [6.324, 6.992, 7.563], [8.19, 4.375, 9.993], [5.272, 0.021, 13.251], [6.371, 1.542, 8.358], [6.106, 6.777, 5.958], [8.407, 8.456, 11.453], [8.414, 3.063, 7.636], [5.112, 5.533, 5.555], [2.104, 10.363, 10.18], [1.471, 6.856, 6.016], [6.378, 8.528, 9.806], [10.192, 9.528, 9.73], [4.819, 0.511, 5.214], [2.156, 4.197, 11.952], [8.879, 8.308, 6.895], [6.336, 9.838, 12.205], [3.632, 4.993, 7.601], [3.628, 3.132, 5.568], [3.664, 8.484, 11.166], [0.102, 2.511, 11.112], [9.8, 9.274, 11.283], [6.239, 7.152, 12.09], [1.202, 9.896, 5.961], [1.726, 8.403, 5.481], [8.058, 4.192, 11.617], [1.096, 9.805, 7.565], [4.09, 7.516, 8.644], [7.354, 10.024, 5.482], [8.172, 2.613, 12.059], [2.388, 3.028, 9.687], [0.813, 2.713, 9.622], [10.402, 6.494, 5.748], [3.306, 8.922, 23.09], [8.562, 8.917, 23.102], [4.452, 0.168, 23.524], [2.06, 8.689, 19.358], [0.852, 3.598, 19.848], [-0.474, 1.916, 21.705], [5.947, 0.61, 19.866], [4.778, 5.42, 21.705], [4.448, 3.671, 23.519], [1.477, 5.357, 17.65], [3.302, 5.418, 23.089], [7.308, 1.917, 21.519], [2.672, 1.812, 16.414], [0.643, 0.168, 21.987], [6.04, 3.553, 19.874], [-0.056, 6.652, 17.789], [0.32, 9.424, 15.068], [7.148, 5.561, 19.327], [-0.471, 8.918, 21.706], [7.303, 5.42, 21.518], [9.306, 1.124, 18.987], [0.917, 5.855, 13.73], [8.369, 4.028, 18.76], [0.638, 7.167, 21.983], [4.804, 2.103, 18.905], [0.805, 1.725, 19.046], [4.669, 2.355, 16.78], [2.012, 0.173, 23.462], [2.104, 8.829, 15.666], [9.705, 7.163, 23.517], [2.252, 5.154, 19.47], [4.448, 7.169, 23.52], [3.326, 6.892, 19.269], [3.684, 9.31, 18.458], [7.266, 0.169, 23.48], [4.84, 7.704, 18.177], [3.303, 1.918, 23.092], [0.984, -0.094, 19.833], [2.051, 5.415, 21.5], [2.834, 7.991, 14.041], [0.639, 3.666, 21.984], [2.057, 8.929, 21.502], [3.687, 3.986, 18.826], [4.783, 8.921, 21.71], [7.789, 2.269, 19.448], [5.898, 5.742, 17.753], [2.009, 3.67, 23.458], [8.56, 1.914, 23.101], [-0.477, 5.416, 21.701], [6.089, 7.32, 19.835], [7.263, 7.169, 23.475], [5.894, 3.669, 22.001], [9.705, 3.665, 23.519], [0.708, 1.716, 17.016], [2.056, 1.916, 21.501], [7.966, 2.716, 15.502], [2.009, 7.17, 23.452], [0.191, 2.518, 14.097], [6.485, 1.652, 15.876], [3.853, 7.255, 16.401], [8.557, 5.415, 23.1], [6.724, 1.773, 17.863], [7.262, 3.668, 23.475], [7.312, 8.926, 21.519], [0.478, 4.113, 13.072], [9.709, 0.166, 23.522], [0.797, 7.046, 19.836], [5.898, 0.17, 22.004], [2.838, 1.559, 18.486], [4.782, 1.919, 21.711], [5.893, 7.17, 22.002], [8.613, 6.813, 18.727], [2.903, 0.1, 15.56], [7.855, 9.216, 19.213], [6.283, 8.889, 17.158], [1.115, 8.313, 17.512], [4.33, 3.452, 13.383], [3.819, 4.911, 16.662], [7.598, 5.12, 16.021], [5.313, 5.003, 14.984], [9.832, 1.022, 15.353], [9.495, 0.253, 11.973], [5.378, 9.499, 14.595], [9.637, 6.358, 16.09], [4.96, 7.08, 14.237], [9.572, 7.47, 14.0], [9.25, 4.95, 12.387], [4.205, 5.898, 12.449], [2.172, 7.059, 12.159], [2.756, 3.4, 15.266]]}, "notes_on_the_results": {"known_limit": "Where our DFT code holds a lanthanide's 4f shell in the core, it uses pslibrary's PAW files with an added f projector. That projector was set by agreement with VASP, so a repeat in VASP isn't wholly independent. "}, "run_times": ["melt and quench of 2 cells with the learned potential PET-MAD, 64 runs (162 atoms): 2,085 to 5,682 s each on 4 vCPUs (AMD EPYC, Intel Xeon).", "r²SCAN relaxation in our DFT code, 128 runs (162 atoms): 158 to 825 s each on 16 vCPUs (AMD EPYC, Intel Xeon).", "HSE06 single point in our DFT code, 4 runs (162 atoms): 717 to 1,024 s each on 16 vCPUs (Intel Xeon)."]}